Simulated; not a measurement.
{"formula": "CeCoGe", "space_group": "P4/nmm", "property": "plasma frequency and Fermi velocity", "method": {"name": "r²SCAN", "program": "The DFT code and BoltzTraP2 26.3.1", "known_error": "In our tests on 28 metals, its plasma frequencies missed the measured ones by 13% in the median and were mostly too high, most of all in the magnets Fe and FeSn, at 1.7 and 2.6 times the measured."}, "notes": ["BoltzTraP2 interpolated the bands from 168 irreducible k-points. The sums over the Fermi surface are at 300 K, without spin–orbit coupling. The plasma frequency is Drude's, unscreened. All electrons are taken to have one mean free path λ, which isn't calculated. Correlations that make electrons heavier are left out.", "These are the figures of the magnetic order that is given, and can change much with that order.", "Where Ce's 4f states lie at the Fermi level, their correlation can make the real velocity and plasma frequency far lower.", "The remaining notes are on the crystal's structure and ground state.", "r²SCAN leaves the 4f electron of trivalent Ce at the Fermi level, which can make an insulator a metal. A partly filled 4f shell has several states in r²SCAN, and a calculation can end in one that is up to 0.1 eV per atom above the lowest. r²SCAN puts the magnetic metals Cr, Fe and Co too low in energy beside many of their compounds, so one that has been made can seem unstable, most of all where that element is among its competing phases.", "r²SCAN can give a metal moments that are too large, or that the real one lacks, and can choose the wrong order."], "caution": "The crystal's structure or ground state is in some doubt; see the notes after the results.", "values": {"plasma_frequency_eV": 2.64, "rms_fermi_velocity_1e5_m_per_s": 2.03, "resistivity_times_mean_free_path_1e-16_ohm_m2": 17.0, "lowest_plasma_frequency_eV": 2.2, "highest_plasma_frequency_eV": 2.84, "resistivity_times_mean_free_path_along_best_axis_1e-16_ohm_m2": 14.4, "resistivity_times_mean_free_path_along_worst_axis_1e-16_ohm_m2": 26.6, "spin_polarisation_of_current_percent": 26}, "structure": {"origin_choice": 2, "cell": {"a": 4.211, "c": 6.628}, "sites": [["Ce", "2c", 0.25, 0.25, 0.3051], ["Co", "2a", 0.75, 0.25, 0], ["Ge", "2c", 0.25, 0.25, 0.8113]], "relaxed_in": "r²SCAN", "starting_structure": "a measured one from the Crystallography Open Database"}, "ground_state": {"method": "r²SCAN", "program": "dft", "energy_above_hull_meV_per_atom": 9, "magnetic_order": "ferrimagnetic"}, "notes_on_the_results": {"notes": ["The plasma frequency is 2.84 eV in the ab plane and 2.20 along c, with a root mean square of 2.64.", "The resistivity times λ is 14.4 × 10⁻¹⁶ Ω m² in the ab plane and 26.6 along c, with a harmonic mean of 17.0.", "The mean plasma frequency is 2.10 eV for the majority spin and 1.61 eV for the minority spin, which add in squares. In these sums the two spins have 0.36 and 0.91 states per eV and atom, with root-mean-square velocities of 3.03 and 1.46 × 10⁵ m/s. With one relaxation time, the current's spin polarisation is 26%, in favour of the majority spin.", "The remaining notes are on the crystal's structure and ground state.", "Learned potentials relaxed some other structures of this formula and put them higher, and DFT didn't calculate them, so one may still be lower."]}, "run_times": {"this_property": ["r²SCAN single point with band energies (6 atoms, 720 k-points, bands at 75 k-points, spin-polarised): 2.2 min on 4 vCPUs (AMD EPYC).", "r²SCAN single point with band energies, 2 runs (6 atoms, 720 k-points, spin-polarised): 56 s (bands at 320 k-points) and 57 s (bands at 168 k-points) on 16 vCPUs (AMD EPYC).", "BoltzTraP2, band interpolation and Boltzmann transport, 2 runs (6 atoms, 11 bands): 5 s (75 irreducible k-points) and 7 s (168 irreducible k-points) on 4 vCPUs (AMD EPYC).", "Together these used 40 vCPU-minutes."]}}